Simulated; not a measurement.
{"formula": "Ca3Pt4Zn4", "space_group": "Immm", "property": "plasma frequency and Fermi velocity", "method": {"name": "r²SCAN", "program": "The DFT code and BoltzTraP2 26.3.1", "known_error": "In our tests on 28 metals, its plasma frequencies missed the measured ones by 13% in the median and were mostly too high, most of all in the magnets Fe and FeSn, at 1.7 and 2.6 times the measured."}, "notes": ["BoltzTraP2 interpolated the bands from 1151 irreducible k-points. The sums over the Fermi surface are at 300 K, without spin–orbit coupling. The plasma frequency is Drude's, unscreened. All electrons are taken to have one mean free path λ, which isn't calculated. Correlations that make electrons heavier are left out."], "values": {"plasma_frequency_eV": 4.1, "rms_fermi_velocity_1e5_m_per_s": 5.69, "resistivity_times_mean_free_path_1e-16_ohm_m2": 18.1, "lowest_plasma_frequency_eV": 3.64, "highest_plasma_frequency_eV": 4.7, "resistivity_times_mean_free_path_along_best_axis_1e-16_ohm_m2": 14.5, "resistivity_times_mean_free_path_along_worst_axis_1e-16_ohm_m2": 22.2}, "structure": {"cell": {"a": 4.194, "b": 7.153, "c": 13.917}, "sites": [["Ca", "2a", 0, 0, 0], ["Ca", "4j", 0.5, 0, 0.3764], ["Pt", "4h", 0, 0.1892, 0.5], ["Pt", "4i", 0, 0, 0.2212], ["Zn", "8l", 0, 0.3083, 0.3271]], "relaxed_in": "r²SCAN", "starting_structure": "a calculated one from the Alexandria database"}, "ground_state": {"method": "r²SCAN", "program": "dft", "energy_above_hull_meV_per_atom": 35, "magnetic_order": "none"}, "notes_on_the_results": {"notes": ["The plasma frequency is 4.70 eV along b, 3.89 along a and 3.64 along c, with a root mean square of 4.10. On their own k-mesh, these sums have 0.38 states per eV and atom at the Fermi level.", "The resistivity times λ is 14.5 × 10⁻¹⁶ Ω m² along b, 19.5 along a and 22.2 along c, with a harmonic mean of 18.1."]}, "run_times": {"this_property": ["r²SCAN single point with band energies, 7 runs (11 atoms, 240 k-points): from 11 s (bands at 77 k-points) to 29 s (bands at 1,151 k-points) on 16 vCPUs (AMD EPYC), summing to 2.4 min.", "BoltzTraP2, band interpolation and Boltzmann transport, 4 runs (11 atoms, 6 bands): from 8 s (77 irreducible k-points) to 22 s (1,151 irreducible k-points) on 4 vCPUs (AMD EPYC), summing to 54 s.", "Together these used 41 vCPU-minutes."]}}